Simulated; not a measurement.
{"formula": "MgIr2", "space_group": "P6_3/mmc", "property": "surface energy and work function", "of": {"face": "(0 0 0 1)", "terminations": ["Ir, with Mg at 0.58 Å beneath it as cut", "Mg, with 3 Ir at 1.51 Å beneath it as cut"]}, "method": {"name": "r²SCAN on a slab", "program": "dft", "known_error": "In our r²SCAN tests, work functions were 0.2 eV too low on average and up to 0.7 (37 faces of 16 crystals), and five elements' mean surface energies within 21% of measurement; compounds' are untested."}, "notes": ["The surface stress is rough: in our test on one face of a metal, it went from 0.8 to 1.9 N/m with the mesh and the thickness.", "The cut breaks 38.9 Mg–Ir (3.04 Å), 13.0 Ir–Ir (2.60 Å) and 13.0 Mg–Mg (3.20 Å) bonds per nm², for the two new faces together.", "The slab's two sides differ, so its energy and stress are their means, and any pair of numbers is in the order of the terminations.", "The slab is bare and stoichiometric. A learned potential (PET-OMat) chose its cut and starting positions, from which r²SCAN relaxed it, with its middle held. A reconstruction may have been missed, and no other thickness was tried.", "The values leave out spin–orbit coupling."], "values": {"mean_surface_energy_J_per_m2": 2.21, "work_function_eV": [3.8, 3.34], "mean_tensile_surface_stress_averaged_over_directions_N_per_m": 1.7, "outer_atoms_move_out_from_slab_middle_A": [{"Ir": -0.11}, {"Mg": -0.36}]}, "structure": {"cell": {"a": 5.166, "c": 8.39}, "sites": [["Mg", "4f", "1/3", "2/3", 0.0695], ["Ir", "2a", 0, 0, 0], ["Ir", "6h", 0.828, 0.656, 0.25]], "relaxed_in": "r²SCAN", "starting_structure": "a measured one from the Crystallography Open Database", "slab": {"atoms": 24, "thickness_A": 16.8, "surface_cell": {"a": 5.17, "b": 5.17, "gamma": 120.0}}}, "ground_state": {"method": "r²SCAN", "program": "dft", "energy_above_hull_meV_per_atom": 16, "magnetic_order": "none"}, "notes_on_the_results": {"notes": ["Another cut of this face gives 2.22 J/m², as the mean of its two sides.", "Another cut of this face gives 2.21 J/m²."]}, "run_times": {"this_property": ["The learned potential PET-OMat, first guess at the structure, which DFT may not use (12 atoms): 7 s on 4 vCPUs (Intel Xeon).", "The learned potential PET-OMat, screening and relaxations of candidate slabs, 3 runs (at most 112 atoms): from 73 s (1 face) to 3.3 min (12 faces) on 16 vCPUs, summing to 5.8 min.", "r²SCAN relaxation in a fixed cell (48 atoms, 21 k-points, cell with vacuum, 6 steps): 37 s on 16 vCPUs (AMD EPYC 9R45).", "r²SCAN single point, 3 runs: from 80 s (12 atoms, 1,210 k-points) to 3.7 min (48 atoms, 55 k-points, cell with vacuum) on 4 vCPUs (Intel Xeon), summing to 7.9 min.", "r²SCAN relaxation in a fixed cell, 4 runs (cell with vacuum): from 21 s (24 atoms, 49 k-points, 6 steps) to 95 s (48 atoms, 35 k-points, 5 steps) on 16 vCPUs (AMD EPYC), summing to 3.8 min.", "r²SCAN single point, 5 runs: from 20 s (24 atoms, 121 k-points, cell with vacuum) to 2.0 min (48 atoms, 77 k-points, cell with vacuum) on 16 vCPUs (AMD EPYC), summing to 5.0 min.", "r²SCAN single point (12 atoms, 968 k-points): 25 s on 4 vCPUs (AMD EPYC).", "Together these used 4.6 vCPU-hours.", "These runs were for 5 cuts of its faces together."]}}